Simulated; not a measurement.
{"formula": "La3As2S", "space_group": "Immm", "property": "orbital make-up of the electronic states", "method": {"name": "r²SCAN+rVV10, with Löwdin's projections of the states", "program": "our DFT code", "known_error": "In our tests on 61 crystals, our DFT code and VASP agreed within 0.05 eV on a centre and 1 point on a share nine times in ten, but another choice of orbitals often changes a share by 10 to 60% of itself, and typically moves a centre by 0.1 eV, or by 0.3 for an early metal's d and 0.7 for a metal's p."}, "notes": ["Our DFT code projects the states on free atoms' orbitals, made orthogonal by Löwdin's method, and our own script averages over energy, so counts and shares are approximate.", "A shell's centre is the mean energy of the middle 80% of its filled states, over all its element's atoms, and its marks are the means around their 10% and 90% points. Its count includes its share of the bonds, so a formally empty shell has one too.", "Energies are from the Fermi level, and states are counted down to −12 eV, or −17 for La 5d, As 4s, As 4p and S 3p. A shell may have gaps between its marks, so its centre is a mean and needn't be a level. Weight in a distant band can pull a mark far out, and the centre too.", "Densities of states are of both spins, and are converged to about 5%, except beside narrow peaks and in dips. Those at the Fermi level are averaged over about 0.1 eV, so beside a steep edge they take in its tail.", "The rest of the states lies in shells that aren't named, such as most elements' outer s, or in no orbital, as between the atoms. Most metals' empty p shells aren't projected on, so their neighbours' counts and shares take in part of that weight.", "The d shell of La is wide enough to take in part of the neighbours' states, so its weight in the filled states and at the Fermi level can be too high.", "The f shell of La is empty in the free atom, so its count is mixed in from other states, and its weight in the filled states and at the Fermi level depends much on the projection."], "structure": {"cell": {"a": 4.304, "b": 6.077, "c": 12.865}, "sites": [["La", "2a", 0, 0, 0], ["La", "4i", 0, 0, 0.334], ["As", "4j", 0.5, 0, 0.167], ["S", "2d", 0.5, 0, 0.5]], "relaxed_in": "r²SCAN+rVV10", "starting_structure": "a calculated one from the Alexandria database"}, "values": {"filled_shells": {"La 5d": {"electrons_per_atom": 2.0, "centre_eV": null, "lower_mark_eV": null, "upper_mark_eV": -0.8}, "La 4f": {"electrons_per_atom": 0.2, "centre_eV": -2.28, "lower_mark_eV": -5.2, "upper_mark_eV": -0.5}, "As 4s": {"electrons_per_atom": 1.5, "centre_eV": -10.43, "lower_mark_eV": -10.7, "upper_mark_eV": -10.1}, "As 4p": {"electrons_per_atom": 3.8, "centre_eV": -2.48, "lower_mark_eV": -3.3, "upper_mark_eV": -1.8}, "S 3p": {"electrons_per_atom": 4.6, "centre_eV": -4.3, "lower_mark_eV": -4.8, "upper_mark_eV": -3.3}}, "states_at_the_fermi_level_per_eV_per_atom": 0.3, "mean_states_per_eV_per_atom_in_ranges_from_the_fermi_level": {"−1.5 to 0 eV": 0.12, "−0.3 to 0 eV": 0.26, "0 to 0.3 eV": 0.35, "0 to 1.5 eV": 0.67}, "shares_at_the_fermi_level_percent": {"La 5d": 74, "La 4f": 12, "As 4p": 8, "S 3p": 2, "the rest": 4}, "states_at_the_fermi_level_per_eV_per_atom_of_its_element": {"La 5d": 0.44, "La 4f": 0.073, "As 4s": 0.001, "As 4p": 0.076, "S 3p": 0.038}}, "ground_state": {"method": "r²SCAN+rVV10", "program": "our DFT code", "energy_above_hull_meV_per_atom": 0, "magnetic_order": "none"}, "notes_on_the_results": {"notes": ["Part of La 5d lies far down, among the s bands, which pull its lower mark down to −8.7 eV, and can pull its centre too, which comes out at −3.12 eV, so neither is given as a value.", "Within 1.5 eV of the Fermi level the density of states, per eV and atom and averaged over about 0.1 eV, is highest (1.17) at the upper end of that range. Unaveraged, it is under 0.002, as in a gap or a very light band, from about −1.29 to −1.09 eV."]}, "run_times": {"this_property": ["Our DFT code, r²SCAN+rVV10 single point with density of states (6 atoms, 9×9×9 k-mesh, 16×16×16 k-mesh for the density of states): 33 s on 16 vCPUs (AMD EPYC)."]}}